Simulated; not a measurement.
{"formula": "Y2Ir2Si2C", "space_group": "C2/m", "property": "Mössbauer parameters", "of": {"nucleus": "193Ir"}, "method": {"name": "r²SCAN", "program": "dft", "known_error": "These runs use's own PAW data, which differ from the ground state's."}, "notes": ["Spin–orbit coupling is left out, which can move the gradients at and beside Ir. In our tests it moved some heavy elements' by next to nothing, and Bi's in Bi₂Se₃ by over half."], "values": {"sites": {"Ir": {"isomer_shift_mm_per_s": 0.55, "quadrupole_splitting_mm_per_s": -1.58, "Vzz_1e21_V_per_m2": -9.39, "asymmetry": 0.76, "Vzz_axis": "at 27° to its shortest bond (to C)"}}}, "structure": {"cell": {"a": 10.902, "b": 3.989, "c": 6.948, "beta": 129.26}, "sites": [["Y", "4i", 0.432, 0, 0.6984], ["Ir", "4i", 0.2058, 0, 0.0992], ["Si", "4i", 0.1465, 0, 0.686], ["C", "2a", 0, 0, 0]], "relaxed_in": "r²SCAN", "starting_structure": "a calculated one from the Alexandria database"}, "ground_state": {"method": "r²SCAN", "program": "dft", "energy_above_hull_meV_per_atom": 93, "magnetic_order": "none"}, "notes_on_the_results": {"notes": ["The parameters are for atoms at rest. Velocities are for the γ ray of 73 keV. The splitting has the sign of eQVzz, for the ground level's tabulated quadrupole moment Q of +751 mb (Stone, IAEA, INDC(NDS)-0833, 2021).", "By Löwdin's projections in the DFT code, Ir's d orbitals hold 7.88 electrons, and dxy + dx²−y² − (dxz + dyz)/2 − dz² is +0.23, with z along the axis of Vzz. These counts move charge from anions to cations, so they compare only between sites with like neighbours, and to about 0.03 electron. A positive imbalance makes Vzz more positive, but uneven p orbitals, which aren't counted, often outweigh it.", "The isomer shift is against Ir metal, from the density at the nucleus by a straight line that is fitted to the measured shifts of 7 sites. So few sites make the known error itself unsure, and five of them are complex ions, which we calculated in salts of our own choice."]}, "run_times": {"this_property": ["r²SCAN single point with electric field gradients (7 atoms, 3,600 k-points): 2.8 min on 4 vCPUs (Intel Xeon).", "r²SCAN single point with electric field gradients on a coarser k-mesh as a check (7 atoms, 1,728 k-points): 46 s on 4 vCPUs (Intel Xeon).", "r²SCAN single point (7 atoms, 756 k-points): 44 s on 4 vCPUs (Intel Xeon).", "Together these used 17 vCPU-minutes."]}}